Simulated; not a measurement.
{"formula": "Cs2Tl2MgBr6", "space_group": "C2/m", "property": "spin–orbit splittings at the band edges", "method": {"name": "r²SCAN with spin–orbit coupling", "program": "dft", "known_error": "In our tests on 11 semiconductors with no atom heavier than tellurium, r²SCAN's split-off energies were typically 5% under the measured ones (in Carrier and Wei, arXiv:cond-mat/0403409), while its gaps are usually too narrow, and its spin splittings have had only one test against measurement (Sakano et al., arXiv:1205.3005)."}, "notes": ["The bands, and so the gap, were made self-consistent with spin–orbit coupling, with no atom moved.", "The crystal has an inversion, which with time reversal keeps every level twofold, so no band's spins are split.", "Coordinates of k are in the reciprocal axes of the conventional cell.", "The remaining notes are on the crystal's structure and ground state.", "Without spin–orbit coupling, the gap in r²SCAN+rVV10 of a halide of Tl or Pb is typically about 10% too narrow.", "With spin–orbit coupling a gap in r²SCAN+rVV10 is usually too narrow, so it needn't be nearer the real one than the gap without."], "values": {"r²SCAN_gap_without_the_coupling_eV": 3.55, "r²SCAN_gap_with_the_coupling_eV": 3.3, "valence_top_at": "near k = (0.33, 1, −0.04)", "conduction_bottom_at": "near k = (0.54, 0, −0.02)", "valence_spin_splitting_meV": 0, "valence_spin_splitting_coefficient_α_eV_Å": 0, "conduction_spin_splitting_meV": 0, "conduction_spin_splitting_coefficient_α_eV_Å": 0}, "structure": {"cell": {"a": 8.948, "b": 13.881, "c": 7.212, "beta": 112.76}, "sites": [["Cs", "4g", 0, 0.347, 0], ["Tl", "4h", 0, 0.1838, 0.5], ["Mg", "2a", 0, 0, 0], ["Br", "4i", 0.1648, 0, 0.7603], ["Br", "8j", 0.2093, 0.1365, 0.2339]], "relaxed_in": "r²SCAN+rVV10", "starting_structure": "a calculated one from the Alexandria database"}, "ground_state": {"method": "r²SCAN+rVV10", "program": "dft", "energy_above_hull_meV_per_atom": 91, "magnetic_order": "none"}, "notes_on_the_results": {"notes": ["Without the coupling, neither edge is a threefold level that lies clear of the other bands, so no split-off energy is given."]}, "run_times": {"this_property": ["r²SCAN single point, 2 runs (11 atoms): 13 s (24 k-points) and 23 s (96 k-points) on 4 vCPUs (Intel Xeon).", "r²SCAN single point with band energies (11 atoms, 24 k-points, bands at 80 k-points): 10 s on 16 vCPUs (Intel Xeon).", "r²SCAN single point with band energies, 2 runs (11 atoms, 24 k-points): 10 s (bands at 20 k-points) and 28 s (bands at 43 k-points) on 4 vCPUs (Intel Xeon).", "r²SCAN+SOC single point with band energies (11 atoms, 24 k-points, with a search for the band edges over many further k-points): 8 s on 16 vCPUs (Intel Xeon).", "Together these used 9.7 vCPU-minutes."]}}